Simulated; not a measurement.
{"formula": "Hf4MoGe3", "space_group": "I4/mcm", "property": "plasma frequency and Fermi velocity", "method": {"name": "r²SCAN", "program": "The DFT code and BoltzTraP2 26.3.1", "known_error": "In our tests on 28 metals, its plasma frequencies missed the measured ones by 13% in the median and were mostly too high, most of all in the magnets Fe and FeSn, at 1.7 and 2.6 times the measured."}, "notes": ["BoltzTraP2 interpolated the bands from 468 irreducible k-points. The sums over the Fermi surface are at 300 K, without spin–orbit coupling. The plasma frequency is Drude's, unscreened. All electrons are taken to have one mean free path λ, which isn't calculated. Correlations that make electrons heavier are left out."], "values": {"plasma_frequency_eV": 2.75, "rms_fermi_velocity_1e5_m_per_s": 3.92, "resistivity_times_mean_free_path_1e-16_ohm_m2": 27.7, "lowest_plasma_frequency_eV": 2.48, "highest_plasma_frequency_eV": 3.22, "resistivity_times_mean_free_path_along_best_axis_1e-16_ohm_m2": 20.7, "resistivity_times_mean_free_path_along_worst_axis_1e-16_ohm_m2": 33.4}, "structure": {"cell": {"a": 10.418, "c": 5.271}, "sites": [["Hf", "16k", 0.0787, 0.22, 0], ["Mo", "4b", 0, 0.5, 0.25], ["Ge", "4a", 0, 0, 0.25], ["Ge", "8h", 0.1576, 0.6576, 0]], "relaxed_in": "r²SCAN", "starting_structure": "a calculated one from the Alexandria database"}, "ground_state": {"method": "r²SCAN", "program": "dft", "energy_above_hull_meV_per_atom": 56, "magnetic_order": "none"}, "notes_on_the_results": {"notes": ["The plasma frequency is 2.48 eV in the ab plane and 3.22 along c, with a root mean square of 2.75. On their own k-mesh, these sums have 0.34 states per eV and atom at the Fermi level.", "The resistivity times λ is 33.4 × 10⁻¹⁶ Ω m² in the ab plane and 20.7 along c, with a harmonic mean of 27.7."]}, "run_times": {"this_property": ["r²SCAN single point with band energies, 7 runs (16 atoms, 160 k-points): from 15 s (bands at 42 k-points) to 89 s (bands at 320 k-points) on 16 vCPUs (Intel Xeon), summing to 6.2 min.", "BoltzTraP2, band interpolation and Boltzmann transport, 4 runs (16 atoms, 8 bands): from 3 s (110 irreducible k-points) to 4 s (468 irreducible k-points) on 4 vCPUs (Intel Xeon), summing to 15 s.", "Together these used 1.7 vCPU-hours."]}}